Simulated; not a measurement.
{"formula": "Y2CuInS4", "space_group": "Cmcm", "property": "Seebeck coefficient against doping and temperature", "of": {"carriers": "holes"}, "method": {"name": "Boltzmann equation at a constant relaxation time, on HSE06's bands with spin–orbit coupling, as our own script fitted them to its levels and r²SCAN's", "program": "The DFT code and BoltzTraP2 26.3.1", "known_error": "In our tests on 16 doped crystals with gaps under 1 eV in r²SCAN, it missed 66 measured coefficients by 20 μV/K in the median, and nine in ten by under 70. Our checks add no k-points between the lines that a note describes, so a value can occasionally be off by several times what they show, above all where many bands cross near an edge, as in a supercell."}, "notes": ["Each mass is that of one parabolic band with as many holes and the same conductivity or Seebeck coefficient.", "The values without an axis are for grains of all orientations side by side.", "While one sign of carrier conducts, the coefficient depends on how the relaxation time changes with energy, and not on its length. The second set of values has scattering in proportion to the density of states, which in doped crystals missed measurements by more, nearly always falling short, and sometimes had the wrong sign.", "Doping only moves the Fermi level in the static crystal's bands, which is crude at 10²¹ per cm³. Phonon drag and polarons are left out, and whether the crystal can be so doped or so heated isn't calculated.", "The remaining notes are on the crystal's structure and ground state.", "r²SCAN puts Cu's and Ag's filled d levels too high, so such a compound's gap is typically 0.6 to 1.1 eV too narrow, and can close."], "values": {"net_doping_per_cm3": [1e+18, 1e+19, 1e+20, 1e+21], "seebeck_coefficient_microvolt_per_K": {"300 K": [430, 238, 90, 51], "600 K": [535, 339, 164, 84], "900 K": [609, 413, 229, 108]}, "seebeck_coefficient_with_scattering_by_density_of_states_microvolt_per_K": {"300 K": [374, 183, 44, 13], "600 K": [463, 267, 89, 26], "900 K": [522, 326, 139, 48]}, "seebeck_coefficient_by_axis_microvolt_per_K": {"a": {"300 K": [437, 246, 94, 53], "600 K": [545, 349, 173, 95], "900 K": [624, 428, 245, 126]}, "b": {"300 K": [424, 232, 84, 58], "600 K": [522, 326, 149, 77], "900 K": [590, 394, 209, 89]}, "c": {"300 K": [429, 238, 91, 36], "600 K": [541, 346, 174, 63], "900 K": [614, 417, 232, 87]}}, "conductivity_over_relaxation_time_1e18_per_ohm_m_s": {"300 K": [0.048, 0.47, 4.1, 19], "600 K": [0.039, 0.39, 3.5, 20], "900 K": [0.032, 0.31, 2.9, 20]}, "conductivity_over_relaxation_time_by_axis_1e18_per_ohm_m_s": {"a": {"300 K": [0.057, 0.57, 5.3, 28], "600 K": [0.05, 0.5, 4.6, 30], "900 K": [0.043, 0.43, 4.0, 31]}, "b": {"300 K": [0.065, 0.63, 5.2, 18], "600 K": [0.05, 0.49, 4.2, 19], "900 K": [0.037, 0.37, 3.3, 19]}, "c": {"300 K": [0.021, 0.21, 1.8, 11], "600 K": [0.018, 0.17, 1.6, 10], "900 K": [0.015, 0.14, 1.4, 9.2]}}, "undoped_seebeck_coefficient_microvolt_per_K": {"600 K": -61, "900 K": -117}, "undoped_seebeck_coefficient_with_scattering_by_density_of_states_microvolt_per_K": {"600 K": 331, "900 K": 94}, "undoped_seebeck_coefficient_by_axis_microvolt_per_K": {"a": {"600 K": -416, "900 K": -352}, "b": {"600 K": 319, "900 K": 150}, "c": {"600 K": 888, "900 K": 725}}, "undoped_conductivity_over_relaxation_time_1e18_per_ohm_m_s": {"600 K": 9.3e-06, "900 K": 0.0013}, "undoped_conductivity_over_relaxation_time_by_axis_1e18_per_ohm_m_s": {"a": {"600 K": 1.6e-05, "900 K": 0.0025}, "b": {"600 K": 9.1e-06, "900 K": 0.0012}, "c": {"600 K": 2.4e-06, "900 K": 0.00032}}, "undoped_carriers_of_each_sign_per_cm3": {"600 K": 110000000000000.0, "900 K": 1.9e+16}, "fermi_level_below_the_valence_band_top_eV": {"300 K": [-0.06, 0.0, 0.11, 0.33], "600 K": [-0.19, -0.07, 0.08, 0.32], "900 K": [-0.35, -0.17, 0.02, 0.3]}, "conductivity_mass_in_electron_masses": {"300 K": [0.59, 0.6, 0.69, 1.5], "600 K": [0.71, 0.72, 0.82, 1.4], "900 K": [0.89, 0.9, 0.98, 1.4]}, "seebeck_mass_in_electron_masses": {"300 K": [0.61, 0.62, 0.68, 1.7], "600 K": [0.69, 0.69, 0.75, 1.5], "900 K": [0.82, 0.83, 0.89, 1.3]}, "highest_power_factor_over_relaxation_time_1e10_W_per_m_K2_s": {"300 K": 4.9, "600 K": 14, "900 K": 23}, "doping_at_that_power_factor_per_cm3": {"300 K": 1e+21, "600 K": 1e+21, "900 K": 1e+21}, "seebeck_coefficient_at_that_power_factor_microvolt_per_K": {"300 K": 51, "600 K": 84, "900 K": 108}, "with_a_coefficient_of_at_least_100_microvolt_per_K": {"highest_power_factor_over_relaxation_time_1e10_W_per_m_K2_s": {"300 K": 3.5, "600 K": 9.8}, "doping_at_that_power_factor_per_cm3": {"300 K": 5e+19, "600 K": 4e+20}, "seebeck_coefficient_at_that_power_factor_microvolt_per_K": {"300 K": 124, "600 K": 101}}, "gap_of_these_bands_eV": 1.35}, "structure": {"cell": {"a": 3.938, "b": 13.496, "c": 13.704}, "sites": [["Y", "8f", 0, 0.3655, 0.0621], ["Cu", "4c", 0, 0.8344, 0.25], ["In", "4c", 0, 0.1043, 0.25], ["S", "4a", 0, 0, 0], ["S", "4c", 0, 0.4297, 0.25], ["S", "8f", 0, 0.2631, 0.6112]], "relaxed_in": "r²SCAN", "starting_structure": "a calculated one from the Alexandria database"}, "ground_state": {"method": "r²SCAN", "program": "dft", "energy_above_hull_meV_per_atom": 50, "magnetic_order": "none"}, "notes_on_the_results": {"notes": ["The bands are r²SCAN's, corrected by a fit to HSE06's own levels at 48 k-points. Near the edges the fit misses a point that is left out of it by about 8 meV, on average.", "The bands have a gap of 1.35 eV, against a gap of 0.84 eV in r²SCAN with spin–orbit coupling.", "The sums count the calculated bands' states within 1.2 eV of the band edges, with BoltzTraP2's limit on the Fermi function's argument (fd._FD_XMAX) set to 60. For the second set, our script finds the mean squared velocity at each energy in bins of 0.005 meV, on up to eight randomly shifted k-meshes.", "BoltzTraP2 interpolated the bands from 261 k-points that symmetry leaves distinct, and misses further points near the edges by about 2 meV. The crystal's lattice planes lie up to 13.7 Å apart, so each k-point near a band edge was put on a line of 12 across the zone, at right angles to those planes. As a check, the sums were repeated with lines of half as many, and with a Fourier series that is smoother from one line to the next, each time with other random shifts. That changes the given tables of Seebeck coefficients and conductivities by 3% or less, with a coefficient's size taken as at least 86 μV/K and at most 500.", "The undoped values hang on the gap, and the coefficient above all on the assumption that electrons and holes have the same relaxation time. At 600 and 900 K the two sets disagree even in its sign, so the bands alone don't settle it. At 600 and 900 K they hold only for a perfect crystal, since a real one's defects can outnumber so few carriers. At 300 K so few carriers cross the gap that they aren't given.", "The highest power factor is sought among the dopings of 10¹⁷ to 10²¹ per cm³ that give the coefficient the carriers' own sign, and leave the Fermi level within 0.5 eV of the gap. At 300, 600 and 900 K it is still rising at one of those limits. At 300 and 600 K its coefficient is under 100 μV/K in size, so the carriers' own conduction of heat would leave a poor thermoelectric."]}, "run_times": {"this_property": ["r²SCAN+SOC single point with band energies, 6 runs (16 atoms, 80 k-points): from 15 s (bands at 5 k-points) to 84 s (bands at 40 k-points) on 16 vCPUs, summing to 5.3 min.", "Gaussian-process model of a hybrid's correction to the bands, 4 runs: 1 to 2 s each on 4 vCPUs (AMD EPYC), summing to 6 s.", "HSE06+SOC single point with band energies, 4 runs (16 atoms, 12 k-points, light settings): from 1.7 min (bands at 9 k-points) to 2.5 min (bands at 12 k-points) on 32 vCPUs (Intel Xeon), summing to 8.4 min.", "r²SCAN+SOC single point with band energies, 2 runs (16 atoms, 80 k-points): 42 s (bands at 52 k-points) and 78 s (bands at 53 k-points) on 16 vCPUs (Intel Xeon).", "BoltzTraP2, band interpolation and Boltzmann transport, 3 runs (16 atoms, 9 bands): from 7 s to 10 s (both of those: 261 irreducible k-points) on 4 vCPUs (AMD EPYC), summing to 26 s.", "Together these used 6.5 vCPU-hours."]}}